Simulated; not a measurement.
{"formula": "CuHP2O6", "space_group": "C2/c", "property": "effective masses", "method": {"name": "r²SCAN+rVV10 without spin–orbit coupling or phonons, as the bare bands' conductivity masses, averaged over each edge's carriers at 300 K", "program": "The DFT code and BoltzTraP2 26.3.1", "known_error": "We have no test on bands as narrow as its holes', whose masses depend strongly on the functional, and whose real carriers often hop as small polarons, while in our tests the electrons' masses of 12 semiconductors were 8% off HSE06's."}, "notes": ["A carrier's mass is the harmonic mean over directions.", "The distance to the next band is the least at one k-point, among the states within 0.1 eV of the edge.", "A density-of-states mass gives the effective density of states at 300 K, and can lie under the conductivity mass where a band isn't parabolic.", "Coordinates of k are in the reciprocal axes of the conventional cell.", "The remaining notes are on the crystal's structure and ground state.", "r²SCAN binds monovalent Cu in oxides too weakly against divalent Cu and the metal, by about 0.1 eV for each Cu atom in our test against measurement. So it makes Cu₂O unstable against CuO and Cu, though the real one is stable.", "r²SCAN+rVV10 puts Cu's and Ag's filled d levels too high, so such a compound's gap is typically 0.8 to 1.5 eV too narrow, and can close."], "values": {"electron_mass_mₑ": 0.82, "electron_masses_by_direction_mₑ": {"along a": 0.54, "along b": 1.0, "normal to the ab plane": 1.2}, "electron_mass_within_layers_mₑ": 0.74, "electron_density_of_states_mass_mₑ": 0.85, "effective_density_of_conduction_states_at_300_K_per_cm3": 2e+19, "conduction_bottom_at": "Γ", "distance_to_the_next_conduction_band_eV": 2.2, "hole_mass_mₑ": 8.3, "hole_masses_by_direction_mₑ": {"at 3° from the normal to the ab plane": 6.2, "along b": 9.5, "at 3° from a": 11}, "hole_mass_within_layers_mₑ": 7.8, "hole_density_of_states_mass_mₑ": 7.0, "effective_density_of_valence_states_at_300_K_per_cm3": 4.6e+20, "valence_top_at": "zone-boundary point k = (1, 0, 0)", "distance_to_the_next_valence_band_eV": 0.48}, "structure": {"cell": {"a": 10.563, "b": 9.921, "c": 4.59, "beta": 108.69}, "sites": [["Cu", "4e", 0, 0.0917, 0.25], ["H", "4e", 0, 0.6963, 0.25], ["P", "8f", 0.1857, 0.4106, 0.6449], ["O", "8f", 0.093, 0.2983, 0.6571], ["O", "8f", 0.1451, 0.4564, 0.2937], ["O", "8f", 0.1696, 0.1165, 0.2215]], "relaxed_in": "r²SCAN+rVV10", "starting_structure": "a calculated one from the Alexandria database"}, "ground_state": {"method": "r²SCAN+rVV10", "program": "dft", "energy_above_hull_meV_per_atom": 58, "magnetic_order": "none"}, "run_times": {"this_property": ["r²SCAN+rVV10 single point with band energies, 5 runs (20 atoms, 40 k-points): from 9 s to 19 s (both of those: bands at 320 k-points) on 16 vCPUs, summing to 61 s.", "BoltzTraP2, band interpolation and Boltzmann transport (20 atoms, 3 bands, 436 irreducible k-points): 5 s on 4 vCPUs (AMD EPYC).", "Together these used 17 vCPU-minutes."]}}